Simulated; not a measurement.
{"formula": "Sr2IrPtN", "space_group": "P4/mmm", "property": "band gap", "method": {"name": "HSE06, without phonons or spin–orbit coupling, but for the values that name the coupling", "program": "dft", "known_error": "In our tests HSE06 closed several narrow gaps, of up to 0.3 eV, and an optical one of 0.75 eV. A zero can also be false where the real crystal has a lower symmetry."}, "notes": ["The calculation keeps the crystal's symmetry, so it could miss a gap that needs orbitals or charges to order, or atoms to pair."], "structure": {"cell": {"a": 5.383, "c": 3.716}, "sites": [["Sr", "2e", 0, 0.5, 0.5], ["Ir", "1a", 0, 0, 0], ["Pt", "1c", 0.5, 0.5, 0], ["N", "1b", 0, 0, 0.5]], "relaxed_in": "r²SCAN", "starting_structure": "a calculated one from the Alexandria database"}, "values": {"band_gap_eV": 0.0, "band_gap_with_spin_orbit_eV": 0.0}, "ground_state": {"method": "r²SCAN", "program": "dft", "energy_above_hull_meV_per_atom": 69, "band_gap_eV": 0.0, "band_gap_with_spin_orbit_eV": 0.0, "magnetic_order": "none"}, "notes_on_the_results": {"notes": ["When HSE06 is made self-consistent with spin–orbit coupling, there is still no gap."]}, "run_times": {"this_property": ["HSE06 single point with band energies (5 atoms, 175 k-points, bands at 9 k-points): 14 s on 16 vCPUs (AMD EPYC).", "HSE06 single point (5 atoms, 175 k-points): 11 s on 16 vCPUs (AMD EPYC).", "r²SCAN+SOC single point with band energies (5 atoms, 250 k-points, with a search for the band edges over many further k-points): 11 s on 16 vCPUs (AMD EPYC).", "HSE06+SOC single point with band energies (5 atoms, 175 k-points, bands at 3 k-points): 86 s on 16 vCPUs (AMD EPYC).", "Together these used 33 vCPU-minutes."]}}